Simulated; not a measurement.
{"formula": "Hf3Pd4", "space_group": "R-3", "property": "orbital make-up of the electronic states", "method": {"name": "r²SCAN, with Löwdin's projections of the states", "program": "our DFT code", "known_error": "In our tests on 61 crystals, our DFT code and VASP agreed within 0.05 eV on a centre and 1 point on a share nine times in ten, but another choice of orbitals often changes a share by 10 to 60% of itself, and typically moves a centre by 0.1 eV, or by 0.3 for an early metal's d and 0.7 for a metal's p."}, "notes": ["Our DFT code projects the states on free atoms' orbitals, made orthogonal by Löwdin's method, and our own script averages over energy, so counts and shares are approximate.", "A shell's centre is the mean energy of the middle 80% of its filled states, over all its element's atoms, and its marks are the means around their 10% and 90% points. Its count includes its share of the bonds, so a formally empty shell has one too.", "Energies are from the Fermi level, and states are counted down to −12 eV, or −17 for Hf 5d. A shell may have gaps between its marks, so its centre is a mean and needn't be a level. Weight in a distant band can pull a mark far out, and the centre too.", "Densities of states are of both spins, and are converged to about 5%, except beside narrow peaks and in dips. Those at the Fermi level are averaged over about 0.1 eV, so beside a steep edge they take in its tail.", "The rest of the states lies in shells that aren't named, such as most elements' outer s, or in no orbital, as between the atoms. Most metals' empty p shells aren't projected on, so their neighbours' counts and shares take in part of that weight.", "These states are calculated without spin–orbit coupling, which would split Hf 5d."], "structure": {"cell": {"a": 12.404, "c": 5.55}, "sites": [["Hf", "18f", 0.0432, 0.2186, 0.218], ["Pd", "3a", 0, 0, 0], ["Pd", "3b", 0, 0, 0.5], ["Pd", "18f", 0.0528, 0.266, 0.7047]], "relaxed_in": "r²SCAN", "starting_structure": "a calculated one from the Alexandria database"}, "values": {"filled_shells": {"Hf 5d": {"electrons_per_atom": 2.8, "centre_eV": -2.83, "lower_mark_eV": -5.3, "upper_mark_eV": -0.3}, "Pd 4d": {"electrons_per_atom": 9.2, "centre_eV": -3.96, "lower_mark_eV": -5.3, "upper_mark_eV": -2.4}}, "states_at_the_fermi_level_per_eV_per_atom": 0.54, "mean_states_per_eV_per_atom_in_ranges_from_the_fermi_level": {"−1.5 to 0 eV": 0.55, "−0.3 to 0 eV": 0.56, "0 to 0.3 eV": 0.45, "0 to 1.5 eV": 0.77}, "shares_at_the_fermi_level_percent": {"Hf 5d": 58, "Pd 4d": 15, "the rest": 27}, "states_at_the_fermi_level_per_eV_per_atom_of_its_element": {"Hf 5d": 0.74, "Pd 4d": 0.15}}, "ground_state": {"method": "r²SCAN", "program": "our DFT code", "energy_above_hull_meV_per_atom": 16, "magnetic_order": "none"}, "notes_on_the_results": {"notes": ["Within 1.5 eV of the Fermi level the density of states, per eV and atom and averaged over about 0.1 eV, is highest (0.99) at +0.60 eV. Within 1.5 eV of the Fermi level it is lowest (0.40) at the lower end of that range."]}, "run_times": {"this_property": ["Our DFT code, r²SCAN single point with density of states (14 atoms, 7×7×7 k-mesh, 13×13×13 k-mesh for the density of states): 2.1 min on 16 vCPUs (Intel Xeon)."]}}